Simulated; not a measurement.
{"formula": "La4Zn2N", "space_group": "C2/m", "property": "optical response and colour of a metal", "method": {"name": "r²SCAN", "program": "dft", "known_error": "In our tests on 21 metals, its reflectance near 633 nm missed the measured one by 4 percentage points in the median, but by 19 to 28 in copper, TiN and AuAl₂, and in an earlier test by 38 in VN."}, "notes": ["The spectrum is that of independent particles, without local fields or spin–orbit coupling. The free electrons' damping isn't calculated, but taken as 0.1 eV. The transitions between bands are smeared by 0.1 eV, and their lifetimes, which would smooth peaks and dips, are left out.", "A reflectance is a flat surface's at normal incidence, and the colour is that of its mirror reflection in daylight. They and ε are means over polarisations. The film is free-standing and has that mean ε, and the sunlight is AM1.5G. The sphere is far smaller than the wavelength, and a value for a range is a mean over photon energy.", "r²SCAN misplaces the f levels of La, so the transitions from or to them are unreliable.", "The lowest plasmon is taken as the first energy at which ε₁ rises through zero with an ε₂ under 2, or under 5 if that zero is sharp. The strongest peak of energy loss can lie far higher. Over 8 eV ε₁ often grazes zero, so the plasmon can be many eV wide, and another zero could have counted. Its energy hasn't been tested against measurement."], "caution": "The crystal's structure or ground state is in some doubt; see the notes after the results.", "values": {"unscreened_plasma_energy_of_free_electrons_eV": 2.9, "least_unscreened_plasma_energy_over_polarisations_eV": 2.45, "polarisation_of_plasmon_and_onset": "in the direction in which the crystal conducts best", "lowest_plasmon_eV": 11.52, "interband_onset_eV": null, "reflectance_percent": {"450 nm": 51, "550 nm": 60, "633 nm": 63, "650 nm": 63}, "permittivity_at_633_nm": {"ε1": -9.2, "ε2": 16}, "interband_ε2": {"0.5 eV": 63, "0.75 eV": 47, "1 eV": 42, "1.25 eV": 32, "1.5 eV": 25, "2 eV": 15, "3 eV": 6.4, "5 eV": 6.3}, "plasmonic_quality_−ε1/ε2_at_633_nm": 0.59, "colour_CIELAB": {"L*": 82, "a*": -1, "b*": 10, "C*": 10}, "sunlight_absorbed_by_an_opaque_piece_percent": 39, "daylight_through_a_10_nm_film_percent": 34, "width_of_hyperbolic_range_eV": 0.0, "absorption_of_a_small_sphere_in_water_um2_per_um3": {"400 to 700 nm": 28, "700 to 1350 nm": 5.1}, "mean_interband_ε2_from_800_to_2500_nm": 40}, "structure": {"cell": {"a": 12.963, "b": 3.877, "c": 8.723, "beta": 123.43}, "sites": [["La", "4i", 0.0809, 0, 0.338], ["La", "4i", 0.349, 0, 0.9352], ["Zn", "4i", 0.3815, 0, 0.3405], ["N", "2a", 0, 0, 0]], "relaxed_in": "r²SCAN", "starting_structure": "a calculated one from the Alexandria database"}, "ground_state": {"method": "r²SCAN", "program": "dft", "energy_above_hull_meV_per_atom": 52, "magnetic_order": "none", "kind_of_order_is_decided_in_this_method": false}, "notes_on_the_results": {"notes": ["The free electrons' plasma energy is 2.90 eV (3.5 along c, 2.6 along b and 2.4 perpendicular to the bc plane). The plasmon is given for light polarised in the direction in which the crystal conducts best. With the transitions between bands, the lowest plasmon lies at 11.52 eV, where that polarisation's ε₁ rises through zero and ε₂, with the free electrons' part, is 0.47.", "For light polarised in the direction in which the crystal conducts best, the ε₂ of the transitions between bands is already over 1 at 0.3 eV, the lowest energy that is looked at, so no onset is given. A clear window, in which it stays under 1 just above the plasmon, is looked for only where the plasmon lies under 5 eV.", "At 633 nm, by axis, ε is −15 + 16i at 4° from c, −7.6 + 18i along b and −5.3 + 13i nearly perpendicular to the bc plane. Depending on the polarisation, the reflectance runs from 57 to 71%, a contrast of 15 points by the unrounded values.", "The absorption of a small sphere of it in water has no strong, clear peak between 0.5 and 5 eV, but rises to 71 μm² per μm³ by 5 eV. The sphere's plasmon needs ε₁ near −3.5 and a small ε₂.", "From 3.70 eV to 5.55 eV, ε₁ is negative for one polarisation and positive for another, and that is the widest of several such stretches. But to count as hyperbolic it has to be larger in size than ε₂ in both, and no such range is 0.05 eV wide. Within that stretch it comes nearest at 3.95 eV, where ε is −0.99 + 5.8i at 7° from c and 1.0 + 6.2i nearly perpendicular to the bc plane.", "The remaining notes are on the crystal's structure and ground state.", "The magnetic order is undecided, since the lowest states are too close to rank with confidence."]}, "run_times": {"this_property": ["r²SCAN single point with independent-particle optics (7 atoms, 375 k-points, 137 bands, k·p interpolation between the k-points): 2.0 min on 4 vCPUs (AMD EPYC)."]}}